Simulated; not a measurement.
{"step": "CH3C(CH2)N* → CH3C(CH)N* + H*", "face": "NiSi(010)", "about": "Part of a network of reactions for the thermal atomic layer deposition of NiSi on itself. The slab was cut from the crystal at rev-vdW-DF2's lattice (a = 5.156, b = 3.364, c = 5.600 Å), and is 6.7 Å thick, with its lowest 40% of atoms held and Ni and Si outermost. In rev-vdW-DF2 its surface energy is 16% above that of the lowest face that was tried, (111), at chemical potentials midway between those of the film's equilibria with its two neighbouring solids. In rev-vdW-DF2's tests of this slab with Cl, CO and an adatom, a finer k-mesh than the energies' moved an energy of adsorption by up to 0.01 eV (0.9%), a wider cell (where the site was the same) by 0.05 eV (3.9%), and more held layers by 0.03 eV (2.3%), where the percentages are of those energies' mean size. Large adsorbates in the wide cell also shift the top atoms sideways, by up to 0.5 Å, which those tests don't cover. ", "method": "Plane-wave PAW DFT in our DFT code. rev-vdW-DF2 made the structures and vibrations, from starts that learned potentials proposed, and r²SCAN+rVV10, optB88-vdW and RPBE are single points on those structures. optB88-vdW is close kin to rev-vdW-DF2, so their agreement shows little, and RPBE has no dispersion, so it binds large fragments too weakly. A star marks what is adsorbed. Each fragment is alone in its cell on a clean face, where a film that grows is crowded and rough. Energies are electronic, with no zero-point energy unless they say so. The slab is Ni40Si40, with its lowest 32 atoms held, in a cell of 1.16 nm² by 25 Å, with a dipole correction. Its k-mesh is 2×2 shifted for structures and 3×3 shifted for energies, which are extrapolated from a Gaussian smearing of 0.2 eV. Each energy had a search for lower electronic states. rev-vdW-DF2's also tested for a magnet, and the other methods have spin only where it found one. Wavenumbers are with the slab held still, so by the reduced mass the stretch of a bond to one of its atoms is too low, by up to about half where that atom is much the lighter. Reactants and products are each at their lowest found, and apart, from runs that aren't among those timed here. Atoms count as bonded within 1.22 times the sum of their covalent radii plus 0.1 Å, and hollows of different stacking aren't told apart.", "search": "The learned potential PET-MAD began 18 scans and 40 guesses with the bonds half made, and refined the lowest, which it also tried at 24 other places. Another learned potential climbed from 32 copies of the lowest tops. DFT tried 4 of the lowest paths, and a lower one may exist. Moves between sites and conformers are taken to be faster than the step. One calculator jumped between all these structures, which is the likely cause of any warning on its trajectory's energy.", "known_errors": ["Against 15 barriers of small molecules on Ru, Rh, Ir and NiAl, derived from measurements (three are those of functionals that match molecular beams, one of them RPBE), the mean absolute error was 0.41 eV (46% of the mean size) in rev-vdW-DF2, 0.50 (55%) in r²SCAN+rVV10, 0.35 (39%) in optB88-vdW and 0.16 (18%) in RPBE. On average rev-vdW-DF2 put the 7 from the gas 0.56 eV (77%) too low, the 5 splittings on the surface 0.29 eV (31%) too low and the 3 recombinations 0.28 eV (22%) too high. In rev-vdW-DF2, 29 differences between them of over 0.2 eV (0.87 on average) were 58% off, and 86% had the right sign. So rev-vdW-DF2 missed our pass mark (0.2 eV and 25%, with differences under 50% off and 85% right in sign). RPBE met it. Trends between faces are barely tested. No measured case had a halogen, a precursor or a large ligand, or was on Mo or a silicide.", "A random 162 steps were searched again on PET-MAD alone, about three times as hard and from another seed. In rev-vdW-DF2 its top was over 0.1 eV lower (about 14% of a typical barrier) in 24, and that much higher in 11. Only 10 of the lower ones were converged saddles that lead to the products, and those were at most 0.5 eV lower.", "As a test of the program alone, VASP made r²SCAN+rVV10 single points on the same structures for 1099 steps of smaller fragments without spin. Its barriers differed from our DFT code's by a mean 0.004 eV (0.6% of their mean size), and by at most 0.03."], "outcome": "The top is a saddle that was converged on DFT's forces, with a negative curvature along its mode. DFT relaxations from its two sides gave the structures before and after it. Those could stop at 0.05 eV/Å, so either may be a shelf and no true minimum.", "top_above_the_reactants_eV": {"rev-vdW-DF2": 1.15, "r²SCAN+rVV10": 1.27, "optB88-vdW": 1.23, "RPBE": 1.23, "range": "0.12 eV, 10% of their mean size (0.12 eV without RPBE)"}, "reaction_energy_eV": {"rev-vdW-DF2": 0.14, "r²SCAN+rVV10": 0.01, "optB88-vdW": 0.17, "RPBE": 0.19, "range": "0.18 eV, 141% of their mean size (0.16 eV without RPBE)", "signs": "too near zero to tell"}, "rates": {"about": "By transition-state theory, at kT/h over the highest in free energy of the top and the two sides, with no tunnelling, diffusion or count of equivalent paths. Where two fragments meet, a constant is per site, and is to be multiplied by both coverages. The adsorbate's atoms vibrate harmonically on a rigid slab, with imaginary modes and those under 50 cm⁻¹ raised to that, which understates the entropy of what is loosely bound.", "°C": [200, 300, 400], "forward": {"rev-vdW-DF2_zero_point_change_to_the_top_eV": -0.16, "rev-vdW-DF2_prefactor_over_the_top_at_300_°C_per_s": "9.7e+12", "log10_rate_constant_per_s": {"rev-vdW-DF2": [2.3, 4.3, 5.6], "r²SCAN+rVV10": [1.0, 3.2, 4.7], "optB88-vdW": [1.5, 3.6, 5.0], "RPBE": [1.5, 3.6, 5.0], "range": [1.3, 1.1, 0.9], "range_without_RPBE": [1.3, 1.1, 0.9]}}, "backward": {"rev-vdW-DF2_zero_point_change_to_the_top_eV": -0.06, "rev-vdW-DF2_prefactor_over_the_top_at_300_°C_per_s": "1.3e+13", "log10_rate_constant_per_s": {"rev-vdW-DF2": [3.0, 4.8, 6.1], "r²SCAN+rVV10": [0.3, 2.6, 4.2], "optB88-vdW": [2.3, 4.3, 5.6], "RPBE": [2.6, 4.5, 5.8], "range": [2.7, 2.2, 1.9], "range_without_RPBE": [2.7, 2.2, 1.9]}}}, "in_rev-vdW-DF2": {"apart": {"CH3C(CH2)N*": "C to 1 Si; N to 2 Si", "CH3C(CH)N*": "C to 1 Ni and 1 Si; N to 2 Si", "H*": "H to 1 Si"}, "along_the_path": {"before": {"eV_against_the_top_on_the_structures_mesh": -0.76, "parting_C1–H3_Å": 1.1, "bonded": "C to 1 Ni; N to 2 Si"}, "top": {"eV_against_the_top_on_the_structures_mesh": 0.0, "parting_C1–H3_Å": 1.8, "bonded": "C to 2 Ni; H to 1 Ni; N to 2 Si"}, "after": {"eV_against_the_top_on_the_structures_mesh": -0.4, "parting_C1–H3_Å": 2.74, "bonded": "C to 2 Ni; H to 2 Ni; N to 2 Si"}}, "at_the_top": {"bonds_to_the_slab_Å": {"C1–Ni(s)": [1.97, 2.11], "H3–Ni(s)": [1.52], "N9–Si(s)": [1.82, 1.85]}, "own_bonds_Å": {"C1–H2": 1.09, "C1–C4": 1.4, "C4–C5": 1.5, "C5–H6": 1.1, "C5–H7": 1.1, "C5–H8": 1.1, "C4–N9": 1.38}, "bader_charge_e": -1.57, "bader_charges_e": {"C1": -0.28, "H2": 0.04, "H3": -0.07, "C4": 0.4, "C5": 0.03, "H6": 0.02, "H7": 0.03, "H8": 0.01, "N9": -1.75}, "work_function_eV": {"clean": 5.01, "with_it": 4.49}, "d_band_centre_of_the_bonded_atoms_when_clean_eV": -1.77, "largest_move_of_a_slab_atom_Å": 0.31, "wavenumbers_cm-1": "795i 104 157 174 257 299 307 365 408 547 614 684 833 905 984 1003 1103 1268 1350 1364 1417 1438 1745 2923 2973 3039 3050", "structure_Å": "C1 0.00 0.00 1.67; H2 -0.66 -0.35 2.46; H3 -0.44 1.73 1.46; C4 1.37 -0.08 1.91; C5 1.95 -0.91 3.02; H6 1.19 -1.55 3.49; H7 2.39 -0.25 3.78; H8 2.77 -1.55 2.64; N9 2.27 0.61 1.12; Ni(s) -0.69 1.03 0.13; Ni(s) -0.08 -1.39 0.08; Si(s) 3.44 -0.30 0.03; Si(s) 1.55 1.80 -0.06"}}, "run_times": ["a search for a fragment's poses with the learned potential PET-MAD (89 atoms): 761 s on 16 vCPUs (Intel Xeon).", "a search for a step's saddles with the learned potential PET-MAD (89 atoms): 1,234 s on 16 vCPUs (Intel Xeon).", "rev-vdW-DF2 search for a saddle and its ends in our DFT code, with the learned potential PET-MAD choosing the steps, 2 runs (89 atoms): 503 to 630 s each on 16 vCPUs (AMD EPYC).", "rev-vdW-DF2 relaxation of a slab in our DFT code (80 atoms): 40 s on 16 vCPUs (Intel Xeon).", "rev-vdW-DF2 single point on a slab in our DFT code, with a search for lower electronic states, 3 runs (80 to 89 atoms): 38 to 545 s each on 16 vCPUs (AMD EPYC, Intel Xeon).", "r²SCAN+rVV10 single point on a slab in our DFT code, with a search for lower electronic states, 2 runs (80 to 89 atoms): 477 to 538 s each on 16 vCPUs (Intel Xeon).", "optB88-vdW single point on a slab in our DFT code, with a search for lower electronic states, 2 runs (80 to 89 atoms): 35 to 109 s each on 16 vCPUs (AMD EPYC, Intel Xeon).", "RPBE single point on a slab in our DFT code, with a search for lower electronic states, 2 runs (80 to 89 atoms): 28 to 77 s each on 16 vCPUs (AMD EPYC, Intel Xeon).", "searches for saddles and their ends with a learned potential, and not DFT (89 atoms): 26 s on one shared H100.", "rev-vdW-DF2 force constants of an adsorbate by finite differences in our DFT code, 2 runs (89 atoms): 478 to 767 s each on 16 vCPUs (AMD EPYC)."]}